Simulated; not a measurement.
{"formula": "Lu2MgWO6", "space_group": "P1", "property": "relaxed structure and formation energy", "method": {"name": "r²SCAN+U (U = 3 eV on W)", "program": "dft", "known_error": "On oxides and halides with a U in our tests, it missed measured formation enthalpies by 0.03 eV per atom and volumes by 1% on average. Its competing phases and elements may have used any of our builds. Put on one zero, their energies agreed within 0.13 meV per atom in nine of ten, but about one magnetic run in fifty ended in another state."}, "notes": ["The values with spin–orbit coupling rest on a further run, with no atom moved and the spins started along c. All the others leave it out.", "The hull is built from a list of measured and predicted phases of these elements, in the same method. Most of those were relaxed by a learned potential and then loosely by DFT, which in a few left the potential's cell as it was.", "The energies of the metals with a U, and of O₂, F₂ and Cl₂, each have a shift that is fitted to measured formation enthalpies.", "A label such as Lu1 counts that element's sites, in the structure's order.", "The formation energy is relative to hcp Lu (ferromagnetic in r²SCAN, unlike the real metal; the moments lower that metal by about 25 meV per Lu atom), hcp Mg, W's fitted energy and O₂'s fitted energy.", "Our list of phases has no other structure of this formula, so none was compared.", "Its gap is called direct or indirect in the zone of the magnetic cell, which is twice as large as the crystal's primitive cell and folds its bands.", "The formation energy isn't corrected for spin–orbit coupling.", "The gap in r²SCAN+U may be too narrow, but a U on Mo or W can also open a gap in a crystal that is really a metal.", "The magnetic orders were compared without spin–orbit coupling, which is strong on W, and can change which is lowest.", "r²SCAN+U can choose the wrong magnetic order, or give one to a crystal that really has none."], "caution": "Some of these results are doubtful; see the notes after them.", "structure": {"cell": {"a": 5.357, "b": 5.453, "c": 5.471, "alpha": 60.96, "beta": 61.77, "gamma": 89.21}, "sites": [["Lu", "1a", 0, 0, 0], ["Lu", "1a", 0.4187, 0.499, 0.0121], ["Mg", "1a", 0.2222, 0.7817, 0.4931], ["W", "1a", 0.7095, 0.2842, 0.5019], ["O", "1a", 0.0269, 0.1014, 0.3595], ["O", "1a", 0.0556, 0.6065, 0.3412], ["O", "1a", 0.3501, 0.4258, 0.6793], ["O", "1a", 0.3953, 0.9311, 0.6653], ["O", "1a", 0.6062, 0.0906, 0.9837], ["O", "1a", 0.8017, 0.5742, 0.0392]], "relaxed_in": "r²SCAN+U (U = 3 eV on W)", "before_relaxation": {"source": "a calculated one from the Alexandria database", "space_group": "P1", "cell": {"a": 5.356, "b": 5.499, "c": 5.63, "alpha": 60.91, "beta": 62.9, "gamma": 89.55}, "sites": [["Lu", "1a", 0, 0, 0], ["Lu", "1a", 0.402, 0.4999, 0.0153], ["Mg", "1a", 0.2451, 0.7985, 0.4631], ["W", "1a", 0.701, 0.2863, 0.5096], ["O", "1a", 0.0205, 0.1031, 0.3521], ["O", "1a", 0.0625, 0.6143, 0.33], ["O", "1a", 0.338, 0.4276, 0.6927], ["O", "1a", 0.3793, 0.9315, 0.675], ["O", "1a", 0.6132, 0.1106, 0.9798], ["O", "1a", 0.7621, 0.5784, 0.0724]]}}, "values": {"formation_energy_eV_per_atom": -3.089, "energy_above_hull_meV_per_atom": 152, "band_gap_eV": 2.06, "gap_is_direct": false, "least_direct_gap_eV": 2.09, "density_g_per_cm3": 9.19, "volume_Å3_per_atom": 11.82, "magnetic_order": "antiferromagnetic", "kind_of_order_is_decided_in_this_method": true, "net_moment_μB_per_formula_unit": 0.0, "band_gap_with_spin_orbit_eV": 2.05, "dimensions_of_bonding": 3, "is_polar": true, "nearest_neighbours_Å": {"Mg–O": 1.97, "W–O": 1.99, "Lu–O": 2.18}, "neighbours": {"Lu1 and Lu2": "6 O at 2.18 to 2.47 Å [distorted LuO₆ trigonal prism; more O from 3.20 Å]", "Mg": "6 O at 1.97 to 2.39 Å [MgO₆ octahedron, uneven bonds, angles 81 to 106°]", "W": "6 O at 1.99 to 2.08 Å [WO₆ octahedron, angles 80 to 103°]", "O1, O2, O3 and O4": "1 W at 1.99 to 2.08 Å, 1 Mg at 1.97 to 2.03 Å and 2 Lu at 2.19 to 2.35 Å", "O5": "1 W at 2.07 Å, 2 Lu at 2.19 and 2.47 Å and 1 Mg at 2.22 Å", "O6": "1 W at 2.03 Å, 2 Lu at 2.18 and 2.44 Å and 1 Mg at 2.39 Å"}, "shortest_distances_of_other_pairs_Å": {"Lu–Mg": 3.16, "Lu–W": 3.23, "Lu–Lu": 3.51, "Mg–W": 3.74}, "lowest_mixture_of_other_formulas": [{"formula": "Lu2WO6", "space_group": "P2/c", "share_of_atoms": 0.45, "formation_energy_eV_per_atom": -3.283, "structure_is_from": "the Materials Project"}, {"formula": "Lu6WO12", "space_group": "R-3", "share_of_atoms": 0.317, "formation_energy_eV_per_atom": -3.644, "structure_is_from": "the Materials Project"}, {"formula": "MgO", "space_group": "Fm-3m", "share_of_atoms": 0.2, "formation_energy_eV_per_atom": -3.047, "structure_is_from": "the Materials Project"}, {"formula": "W", "share_of_atoms": 0.033}], "energy_above_that_mixture_meV_per_atom": 152}, "notes_on_the_results": {"notes": ["DFT reaches this structure both by itself and after a learned potential has taken the relaxation's first steps. No distortion of lower symmetry was looked for, except any that an order of spins or orbitals brings, so the crystal may be unstable against one.", "Through its 6 O, each Lu shares edges with 2 Lu, 2 Mg and 2 W, and corners with 2 Lu (Lu–O–Lu 123 to 126°), 2 Mg and 2 W. Through its 6 O, Mg shares edges with 4 Lu, and corners with 4 Lu and 6 W. Through its 6 O, W shares edges with 4 Lu, and corners with 4 Lu and 6 Mg.", "The lowest calculated mixture of competing phases rests on the fitted energy of W, with which that metal's compounds are usually off by 0.1 eV for each of its atoms, and seldom by over 0.3. Alloys and other metal-rich compounds of W are left out in r²SCAN+U, and one of them might lower the mixture.", "Occupations of the d shells' natural orbitals, out of 1 for each spin, with U = 3 eV on W: W, majority 0.97, 0.96, 0.35, 0.32, 0.24 and minority 0.32, 0.30, 0.20, 0.16, 0.15.", "The electrons with a U may settle in several states, and this is the lowest that a search found in this cell."]}, "run_times": {"relaxation_and_ground_state": ["The learned potential PET-MAD, first guess at the structure, which DFT may not use (10 atoms): 22 s on 4 vCPUs (AMD EPYC).", "r²SCAN+U single point, 17 runs: from 14 s (10 atoms, 48 k-points, spin-polarised, light settings) to 46 s (10 atoms, 80 k-points, spin-polarised) on 4 vCPUs (Intel Xeon), summing to 8.1 min.", "r²SCAN+U single point, 2 runs (20 atoms, spin-polarised): 13 s (32 k-points, light settings) and 76 s (196 k-points) on 16 vCPUs (Intel Xeon).", "r²SCAN+U search for the lowest filling of the orbitals, 3 runs (spin-polarised, light settings): from 33 s (20 atoms, 12 k-points) to 78 s (10 atoms, 3×3×3 k-mesh) on 4 vCPUs (Intel Xeon), summing to 3.1 min.", "r²SCAN+U relaxation, 8 runs: from 15 s (10 atoms, 100 k-points, 7 steps) to 51 s (20 atoms, 36 k-points, spin-polarised, 11 steps) on 16 vCPUs (Intel Xeon), summing to 4.6 min.", "r²SCAN+U single point with band energies, 3 runs (20 atoms, spin-polarised): from 19 s (24 k-points, bands at 13 k-points) to 1.9 min (196 k-points, bands at 156 k-points) on 16 vCPUs (Intel Xeon), summing to 3.0 min.", "r²SCAN+U+SOC single point with band energies (20 atoms, 24 k-points, bands at 13 k-points): 45 s on 16 vCPUs (Intel Xeon).", "Together these used 3.4 vCPU-hours."]}}